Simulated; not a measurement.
{"formula": "Li4Mn3SnO8", "space_group": "C2/m", "property": "magnetic ground state among collinear orders", "method": {"name": "r²SCAN+U (U = 1.7 eV on Mn)", "program": "dft", "known_error": "On oxides and halides with a U in our tests, it told rightly whether a magnet has a net moment or is an antiferromagnet in 158 of 184, missed measured ordered moments by 0.3 μB on average, and gave an order to 10 of 11 that really have none. Its competing phases and elements may have used any of our builds. Put on one zero, their energies agreed within 0.13 meV per atom in nine of ten, but about one magnetic run in fifty ended in another state."}, "notes": ["The moments are spins alone, and a site's is that within a sphere whose radius is about 0.4 of its atom's shortest bond.", "A label such as Mn1 counts that element's sites, in the structure's order.", "The values with spin–orbit coupling rest on a further run, with no atom moved and the spins started along c. All the others leave it out.", "In our tests on oxides, the gap in r²SCAN with a U missed measured ones by 0.5 eV on average, and was about as often too wide as too narrow."], "caution": "Some of these results are doubtful; see the notes after them.", "values": {"magnetic_order": "antiferromagnetic", "kind_of_order_is_decided_in_this_method": false, "net_moment_μB_per_formula_unit": 0.0, "site_moments_μB": {"Mn1": [4.2, -4.2], "Mn2": [3.39, -3.39], "O1": [0.07, -0.07], "O2": [0.12, -0.12], "O3": [0.05, -0.05]}, "with_spin_orbit": {"sizes_of_spin_moments_μB": {"Mn": {"from": 3.39, "to": 4.2}}}, "without_it_on_the_same_k_points": {"sizes_of_spin_moments_μB": {"Mn": {"from": 3.39, "to": 4.2}}}, "list_of_orders": [{"order": "the ground state's order (spins opposed in all of the Mn1–Mn2 pairs at 3.04 Å, none of the Mn2–Mn2 pairs at 3.08 Å and all at 5.10 Å)", "energy_meV_per_magnetic_atom": -16.3}, {"order": "spins opposed in all of the Mn1–Mn2 pairs at 3.04 Å, none of the Mn2–Mn2 pairs at 3.08 Å and none at 5.10 Å", "energy_meV_per_magnetic_atom": -16.1}, {"order": "spins opposed in half of the Mn1–Mn2 pairs at 3.04 Å, none of the Mn2–Mn2 pairs at 3.08 Å and all at 5.10 Å", "energy_meV_per_magnetic_atom": -8.2}, {"order": "parallel spins", "energy_meV_per_magnetic_atom": 0}]}, "structure": {"cell": {"a": 10.219, "b": 6.153, "c": 6.084, "beta": 125.09}, "sites": [["Li", "2a", 0, 0, 0], ["Li", "2b", 0, 0.5, 0], ["Li", "4f", 0.25, 0.25, 0.5], ["Mn", "2c", 0, 0, 0.5], ["Mn", "4e", 0.25, 0.25, 0], ["Sn", "2d", 0, 0.5, 0.5], ["O", "4i", 0.2539, 0, 0.8051], ["O", "4i", 0.2561, 0, 0.2814], ["O", "8j", 0.0153, 0.2594, 0.7566]], "relaxed_in": "r²SCAN+U (U = 1.7 eV on Mn)", "starting_structure": "a calculated one from the Materials Project"}, "ground_state": {"method": "r²SCAN+U", "program": "dft", "energy_above_hull_meV_per_atom": 48}, "notes_on_the_results": {"notes": ["By their coarse meshes of k-points, the list's energies can be several meV off.", "The magnetic order is undecided, since the lowest states are too close to rank with confidence. One of them has a net moment of 3.0 μB per formula unit, and the values are for another. Spins are opposed in all of the Mn1–Mn2 pairs at 3.03 Å and in none of the Mn2–Mn2 pairs at 3.08 Å.", "This is the lowest state found from ten collinear starts. The list's distances and energies, per Mn, are from rougher runs with fewer k-points, on the structure relaxed from parallel spins. With the two compared states relaxed and with the full k-points, this state lies 17.3 meV per Mn below parallel spins. The gap depends on the order: in r²SCAN+U and on the same k-points, another state, with a net moment of 3.0 μB per formula unit, has a gap that is 0.13 eV narrower. The list leaves out further states, from −7.8 up.", "The electrons with a U may settle in several states, and this is the lowest that a search found in this cell."]}}